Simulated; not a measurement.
{"material": "A monolayer of In₂S₃, of α-In₂Se₃'s type, at −4% biaxial strain", "series": ["A monolayer of In₂S₃: the biaxial strain changes"], "method": "Plane-wave PAW DFT in VASP, with static nuclei and a dipole correction, for a free-standing layer. It's relaxed in r²SCAN+rVV10 at 500 eV and 9×9 k-points, and everything is relaxed again in each of r²SCAN, PBEsol and LDA. The strain is from each method's own relaxed lattice (positive is tensile), and is held. No larger cell was tried, so an antipolar or other form could lie lower. HSE06 gives single points on the r²SCAN+rVV10 structures, at 350 eV and 6×6 k-points. Levels are generalised Kohn–Sham ones, on the mesh and the lines of symmetry, or for HSE06 on its mesh and at the main method's edges and valleys. Spin–orbit coupling is left out unless it's named, and starts with spin were tried in r²SCAN+rVV10. The layer's type of structure is assumed, and it may never have been made in that form. The polar form is tested by shaking it and relaxing it again without symmetry, in one cell. A reversal is the same in every cell, on the polar form's lattice. Its path is a climbing-image elastic band without symmetry, by way of the lowest of several forms that lie midway between the polarities. Any other of those that lies under that band's top gets a band too, and the lowest top, to within 1%, is the barrier. It's tested for a lower way beside it, by its curvatures or, if it's a midway form, by a shake. HSE06's barrier is the summit of a curve through its energies and slopes at every point of r²SCAN+rVV10's path, and not its own saddle's. Real layers switch by nuclei and moving walls, so the barrier gives no coercive field or Curie temperature. The FFT grids are set by hand, so that compared runs share them, and VASP warns wherever one is under its accurate size.", "definitions": "The cell is hexagonal, with 5 atoms. In the polar form the planes are stacked as AbBcA from the bottom, so that the lower metal is fourfold and the upper one sixfold, and reversal swaps those. The polar shift is the middle anion's height over the metals' mean. A metal counts as sixfold if its second distance to that anion is under 1.38 times its first, unless both metals' are over 1.3 times and they have slid over 0.3 of the lattice constant from the stacking AbCaB. The potential's step is the electrostatic potential in the vacuum above less that below, and so is positive where the dipole points up. An electron's vacuum level is that much higher below than above. The polarisation is the dipole per area, which is ε₀ times the step. The barrier is the top of the path over the polar form, with that form's lattice held.", "known_errors": ["Against measurements, r²SCAN+rVV10's mean absolute error, as a share of their mean, is 0.4% for lattice constants (16 values; 8% in changes between like cases, with 15 of 16 the right way; mark met); 21% for polar displacements in the types of NbOI₂ and CuInP₂S₆ (8 values, mostly too low; 33% in changes between like cases, with 5 of 5 the right way; mark missed); 5% for the metals' pairing in NbOI₂'s type (3 values, mostly too high; 16% in changes between like cases, with 3 of 3 the right way; mark met); and it's right on whether one cell is polar, antipolar or centred for 17 of 17 compounds (mark met). The marks are our own, and were set beforehand. Nearly all those measurements are of bulk crystals, and some at room temperature. They don't include the lattices of SnS, SnSe, GeS or GeSe, on which the methods differ far more.", "Polarisations and barriers weren't checked against measurements. In an early sample of these monolayers, r²SCAN+rVV10's barriers differ from the RPA's by 4.6% (4 cases, mostly above, and 8% at worst). A barrier depends steeply on the lattice. Repeats with other shakes and four times the search found no lower form, and moved the relaxed barriers by up to 0.2 meV a cell in SnS, GeSe and In₂Se₃, and 2.5 meV (0.9%) in CuInP₂S₆.", "In an early sample, Quantum ESPRESSO differs from VASP by 0.1% (2 cases, mostly below, and 0.8% at worst) in the polarisation, and 3.0% (2 cases, and 47% at worst) in the barrier. Each such percentage is the sum of the differences' sizes over the sum of the values'. A later case can differ by more than the sample's worst.", "Band edges and gaps weren't checked against measurements. These methods' gaps, HSE06's included, are usually under a free layer's quasiparticle gap."], "verdict": {"r²SCAN+rVV10": "The polar form is a local minimum.", "r²SCAN": "The polar form is a local minimum.", "PBEsol": "The polar form is a local minimum.", "LDA": "The polar form is a local minimum.", "methods_agree_on_whether_it_has_a_stable_polar_form": "yes", "lower_forms": "Another form, listed below or met on the path of reversal, lies under it by at least 144 meV a cell in r²SCAN+rVV10, 97 meV a cell in r²SCAN, 141 meV a cell in PBEsol and 162 meV a cell in LDA."}, "form_relaxed_from_a_polar_start": {"r²SCAN+rVV10": {"lattice_A": [3.715], "thickness_A": 6.57, "polar_shift_A": 0.352}, "r²SCAN": {"lattice_A": [3.733], "thickness_A": 6.55, "polar_shift_A": 0.353}, "PBEsol": {"lattice_A": [3.706], "thickness_A": 6.56, "polar_shift_A": 0.364}, "LDA": {"lattice_A": [3.672], "thickness_A": 6.53, "polar_shift_A": 0.363}, "r²SCAN+rVV10_bonds_A": ["In: 1 S at 2.38, 3 S at 2.48", "In: 3 S at 2.50, 3 S at 2.72"], "tension_along_x_and_y_N_per_m": {"r²SCAN+rVV10": [-5.62, -5.62], "r²SCAN": [-5.54, -5.54], "PBEsol": [-5.14, -5.14], "LDA": [-5.38, -5.38]}, "polarisation_pC_per_m": {"r²SCAN+rVV10": -14.97, "r²SCAN": -14.88, "PBEsol": -13.62, "LDA": -13.8, "HSE06": -15.49}, "potential's_step_V": {"r²SCAN+rVV10": -1.69, "r²SCAN": -1.681, "PBEsol": -1.538, "LDA": -1.558, "HSE06": -1.749}, "gap_eV": {"r²SCAN+rVV10": 1.607, "r²SCAN": 1.645, "PBEsol": 1.173, "PBEsol with spin–orbit coupling": 1.146, "LDA": 1.111, "HSE06": 2.077}, "valence_and_conduction_edges_against_the_vacuum_above_eV": {"r²SCAN+rVV10": [-7.126, -5.519], "r²SCAN": [-7.153, -5.508], "PBEsol": [-6.747, -5.574], "PBEsol with spin–orbit coupling": [-6.717, -5.57], "LDA": [-6.862, -5.751], "HSE06": [-7.464, -5.387]}, "their_places": {"r²SCAN+rVV10": ["Γ", "Γ"], "PBEsol with spin–orbit coupling": ["Γ", "Γ"], "HSE06": ["Γ", "Γ"]}}, "other_forms'_energies_on_that_lattice_meV_per_cell": {"with sixfold metals and the middle anion centred (AbCaB)": {"r²SCAN+rVV10": -136.8, "r²SCAN": -82.89, "PBEsol": -131.13, "LDA": -154.25, "HSE06": -37.1}, "with sixfold metals and the middle anion off-centre": {"r²SCAN+rVV10": -144.47, "r²SCAN": -97.34, "PBEsol": -141.3, "LDA": -161.68}, "polar, but stacked as AbBaC": {"r²SCAN+rVV10": 9.77, "r²SCAN": 8.94, "PBEsol": 12.26, "LDA": 14.3}}, "reversal_with_the_lattice_held": {"barrier_meV_per_cell": {"r²SCAN+rVV10": 4.75, "r²SCAN": 11.23, "PBEsol": 6.95, "LDA": 6.66, "HSE06": 15.09}, "deeper_well": "In r²SCAN+rVV10, r²SCAN, PBEsol, LDA and HSE06 this path passes through a deeper well, out of which the climb is greater than the barrier.", "methods_agree_that_the_top_is_above_the_polar_form": "yes", "route": {"r²SCAN+rVV10": "By the form with sixfold metals and the middle anion off-centre, with a top on each side of that. Another band has its top at 4.8 meV.", "r²SCAN": "By the form with sixfold metals and the middle anion off-centre, with a top on each side of that. Another band has its top at 11.2 meV.", "PBEsol": "Relaxed along its whole length. On part of it both metals are sixfold. Another band has its top at 7.0 meV.", "LDA": "Relaxed along its whole length. On part of it both metals are sixfold. Another band has its top at 6.7 meV."}, "r²SCAN+rVV10_path": {"note": "The second half is the first one's image.", "distance_over_all_atoms_A": [0.0, 0.29, 0.66, 0.89, 1.19, 1.49, 1.8, 2.12, 2.38], "energy_meV_per_cell": [0.0, 2.0, 4.7, 2.4, -11.7, -41.5, -86.3, -130.7, -144.5], "HSE06_energy_meV_per_cell": [0.0, 3.2, 11.8, 14.9, 12.0, -3.3, -30.3, -56.5, -61.5], "polar_shift_A": [0.35, 0.34, 0.31, 0.29, 0.23, 0.17, 0.1, 0.04, 0.0], "potential's_step_V": [-1.69, -1.66, -1.56, -1.45, -1.23, -0.94, -0.59, -0.22, 0.0], "bonds_at_the_top_A": ["In: 1 S at 2.38, 1 S at 2.46, 2 S at 2.49", "In: 1 S at 2.49, 2 S at 2.50, 2 S at 2.70, 1 S at 2.80"], "largest_force_left_at_the_top_eV_per_A": 0.002}}, "r²SCAN+rVV10_structure_relaxed_from_a_polar_start": {"cell_A": [[3.2171, -1.8574, 0.0], [3.2171, 1.8574, 0.0], [0.0, 0.0, 21.0]], "fractional_positions": {"S": "0.0000 0.0000 0.3436; 0.3333 0.3333 0.5158; 0.0000 0.0000 0.6564", "In": "0.3333 0.3333 0.4026; 0.6667 0.6667 0.5955"}}, "run_times": ["r²SCAN+rVV10 relaxation in VASP, 6 runs (5 atoms): 95 to 259 s each on 8 vCPUs (AMD EPYC).", "r²SCAN+rVV10 single point and bands in VASP (5 atoms): 123 s on 16 vCPUs (AMD EPYC).", "r²SCAN+rVV10 relaxation in VASP, 7 runs (5 atoms): 219 to 1,003 s each on 16 vCPUs (AMD EPYC).", "r²SCAN+rVV10 elastic band in VASP, 4 runs (5 atoms): 579 to 2,037 s each on 32 vCPUs (AMD EPYC).", "r²SCAN relaxation in VASP, 5 runs (5 atoms): 62 to 248 s each on 8 vCPUs (AMD EPYC, Intel Xeon).", "r²SCAN single point and bands in VASP (5 atoms): 138 s on 16 vCPUs (AMD EPYC).", "r²SCAN relaxation in VASP, 7 runs (5 atoms): 296 to 899 s each on 16 vCPUs (AMD EPYC).", "r²SCAN elastic band in VASP, 3 runs (5 atoms): 1,976 to 2,252 s each on 32 vCPUs (AMD EPYC).", "PBEsol relaxation in VASP, 12 runs (5 atoms): 22 to 531 s each on 8 vCPUs (AMD EPYC, Intel Xeon).", "PBEsol single point and bands in VASP (5 atoms): 75 s on 8 vCPUs (AMD EPYC).", "PBEsol single point and bands with spin–orbit coupling in VASP (5 atoms): 215 s on 16 vCPUs (Intel Xeon).", "PBEsol elastic band in VASP, 2 runs (5 atoms): 730 to 1,917 s each on 32 vCPUs (AMD EPYC).", "LDA relaxation in VASP, 12 runs (5 atoms): 22 to 415 s each on 8 vCPUs (AMD EPYC, Intel Xeon).", "LDA single point and bands in VASP (5 atoms): 46 s on 8 vCPUs (Intel Xeon).", "LDA elastic band in VASP, 3 runs (5 atoms): 321 to 1,908 s each on 32 vCPUs (AMD EPYC).", "HSE06 single point in VASP, 10 runs (5 atoms): 156 to 766 s each on 32 vCPUs (AMD EPYC, Intel Xeon).", "r²SCAN+rVV10 single points with spin in VASP (5 atoms): 319 s on 16 vCPUs (AMD EPYC).", "r²SCAN+rVV10 single points with spin in VASP (5 atoms): 319 s on 8 vCPUs (Intel Xeon)."]}